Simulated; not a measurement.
{"formula": "FrAs2S4", "space_group": "P-1", "property": "one free layer's structure and bands, and the energy to peel it off the crystal", "method": {"name": "r²SCAN+rVV10, with HSE06 for the gap that is marked so", "program": "dft", "known_error": "In our tests its exfoliation energies lay within the wide scatter of measurements for three crystals and 35% under the one measurement for a fourth, the gaps of 11 monolayers were on average a fifth narrower than tunnelling spectra give on a substrate (which itself narrows them), and the ionisation energies of three dichalcogenides were within 0.15 eV of the usual values on a substrate, so that with the narrow gaps their affinities came out 0.4 to 0.6 eV too large, while wide-gap BN's ionisation energy was 1.5 eV too small. Those tests were all without HSE06."}, "notes": ["Energies are for each Å² that the layer has in the crystal.", "Here k is in the reciprocal vectors of the layer's cell.", "The layer's other figures leave out spin–orbit coupling.", "The layer was relaxed with about 14 Å of vacuum between its images, keeping its symmetry, and wasn't tested for distortions or unstable vibrations.", "The space group and the ground state are the bulk crystal's, as are the sizes of the errors in the later notes, though their warnings about the method hold for the layer too.", "The remaining notes are on the crystal's structure and ground state.", "Nearly all the compounds of Fr from which the hull is built are copies of like elements' compounds, so a missing competing phase is likelier than usual.", "The gap in r²SCAN+rVV10 is typically 20 to 30% too narrow, by our tests."], "caution": "Some of these results are doubtful; see the notes after them.", "structure": {"free_layer": {"layer_group_in_its_standard_setting": "p-1", "cell": {"a": 6.598, "b": 7.703, "gamma": 109.3}, "columns": ["element", "x", "y", "height_Å"], "atoms": [["Fr", 0.6163, 0.7226, -1.931], ["Fr", 0.3837, 0.2774, 1.931], ["As", 0.3204, 0.1364, -3.186], ["As", 0.9146, 0.328, -2.359], ["As", 0.0854, 0.672, 2.359], ["As", 0.6796, 0.8636, 3.186], ["S", 0.2255, 0.8542, -3.648], ["S", 0.0717, 0.1351, -1.49], ["S", 0.5905, 0.194, -1.415], ["S", 0.0461, 0.5697, -0.917], ["S", 0.9539, 0.4303, 0.917], ["S", 0.4095, 0.806, 1.415], ["S", 0.9283, 0.8649, 1.49], ["S", 0.7745, 0.1458, 3.648]], "relaxed_in": "r²SCAN+rVV10"}, "bulk_crystal": {"cell": {"a": 6.313, "b": 6.673, "c": 9.581, "alpha": 92.47, "beta": 98.6, "gamma": 104.35}, "sites": [["Fr", "2i", 0.1528, 0.3119, 0.4167], ["As", "2i", 0.1774, 0.3615, 0.9376], ["As", "2i", 0.4136, 0.8749, 0.1878], ["S", "2i", 0.0796, 0.7921, 0.2626], ["S", "2i", 0.1736, 0.6914, 0.9206], ["S", "2i", 0.4238, 0.9314, 0.5822], ["S", "2i", 0.4649, 0.4126, 0.7798]], "relaxed_in": "r²SCAN+rVV10", "starting_structure": "a guess, made by putting other elements into another crystal's structure, with its cell estimated from like compounds, by learned potentials and a fit to DFT's volumes"}}, "values": {"exfoliation_energy_meV_per_Å2": null, "exfoliation_energy_without_relaxing_the_layer_meV_per_Å2": 58.4, "layer_band_gap_eV": null, "layer_spacing_in_the_crystal_Å": 9.44, "shortest_contact_between_layers_Å": 2.73}, "ground_state": {"method": "r²SCAN+rVV10", "program": "dft", "energy_above_hull_meV_per_atom": 23, "magnetic_order": "none"}, "notes_on_the_results": {"notes": ["As the free layer relaxes it breaks or forms bonds (Fr–Fr goes from 3.94 to 6.31 Å), so it's no longer the crystal's layer. The state of the free layer is in doubt, since its cell was still changing at our limit on its steps. So the relaxed layer's figures are unreliable, and none is given as a value. Its structure is given as its runs left it.", "The layer changes its shape when it's freed, with atoms moving by up to 1.4 Å.", "The layer's gap comes out indirect, with its valence top at k = (0.5, −0.5) and its conduction bottom at a point near k = (0, 0.17), but by under 0.1 eV, too little for the method to settle.", "In HSE06, by the DFT code, at the same positions and without spin–orbit coupling, the layer's gap is 2.46 eV, direct or nearly so. The crystal's gap in HSE06 is 2.62 eV.", "In the DFT code's r²SCAN+rVV10, the layer's gap is 1.87 eV with spin–orbit coupling and 1.88 eV without.", "The shortest contact between the crystal's layers is As–S, which may be partly a chemical bond, unlike those in the van der Waals crystals of our tests."]}, "run_times": {"this_property": ["r²SCAN+rVV10 single point, 13 runs (14 atoms): from 11 s to 44 s (both of those: 48 k-points) on 16 vCPUs, summing to 6.5 min.", "r²SCAN+rVV10 single point, 2 runs (14 atoms, cell with vacuum): 2.9 min (9 k-points) and 3.4 min (12 k-points) on 4 vCPUs (Intel Xeon).", "r²SCAN+rVV10 relaxation in a fixed cell, 12 runs (14 atoms, 16 k-points, cell with vacuum): from 51 s (5 steps) to 12 min (16 steps) on 16 vCPUs, summing to 60 min.", "r²SCAN+rVV10 single point with band energies, 4 runs (14 atoms, 12 k-points, cell with vacuum): from 77 s to 1.9 min (both of those: bands at 61 k-points) on 16 vCPUs (Intel Xeon), summing to 6.2 min.", "HSE06 single point with band energies, 2 runs (14 atoms): 23 s (24 k-points, bands at 7 k-points) and 50 s (6 k-points, bands at 3 k-points, cell with vacuum) on 32 vCPUs (Intel Xeon).", "r²SCAN+rVV10+SOC single point with band energies (14 atoms, 9 k-points, bands at 17 k-points, cell with vacuum): 2.2 min on 16 vCPUs (Intel Xeon).", "Together these used 21 vCPU-hours."]}}